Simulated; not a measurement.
{"formula": "Cu3O2(SeO4)", "space_group": "Cmcm", "property": "relaxed structure and formation energy", "method": {"name": "r²SCAN+U (U = 3 eV on Cu)", "program": "dft", "known_error": "On oxides, oxysalts and halides of mono- and divalent Cu in our tests, each left out of the fit of its elements' energies, it missed measured formation enthalpies by 0.02 eV per atom on average. Its competing phases and elements may have used any of our builds. Put on one zero, their energies agreed within 0.13 meV per atom in nine of ten, but about one magnetic run in fifty ended in another state."}, "notes": ["A learned potential took the relaxation's first steps, and DFT finished it. No distortion of lower symmetry was looked for, except any that an order of spins or orbitals brings, so the crystal may be unstable against one.", "The hull is built from a list of measured and predicted phases of these elements, in the same method. Most of those were relaxed by a learned potential and then loosely by DFT, which in a few left the potential's cell as it was.", "The energies of the metals with a U, and of O₂, F₂ and Cl₂, each have a shift that is fitted to measured formation enthalpies.", "A label such as Cu1 counts that element's sites, in the structure's order.", "The formation energy is relative to Cu's fitted energy, trigonal Se and O₂'s fitted energy.", "Our list of phases has no other structure of this formula, so none was compared.", "Its gap is called direct or indirect in the zone of the magnetic cell, which is twice as large as the crystal's primitive cell and folds its bands.", "In our tests on ten oxides and oxychlorides of divalent Cu, the gap in r²SCAN with a U missed measured ones by 0.4 eV on average, and was from 1.0 too narrow to 0.4 too wide.", "r²SCAN+U can choose the wrong magnetic order, or give one to a crystal that really has none."], "caution": "Some of these results are doubtful; see the notes after them.", "values": {"formation_energy_eV_per_atom": -0.743, "energy_above_hull_meV_per_atom": 62, "band_gap_eV": 1.24, "gap_is_direct": false, "least_direct_gap_eV": 1.53, "density_g_per_cm3": 4.75, "volume_Å3_per_atom": 12.77, "magnetic_order": "antiferromagnetic", "kind_of_order_is_decided_in_this_method": true, "net_moment_μB_per_formula_unit": 0.0, "dimensions_of_bonding": 3, "is_polar": false, "nearest_neighbours_Å": {"Se–O": 1.61, "Cu–O": 1.93}, "neighbours": {"Cu1": "4 O at 1.93 Å [CuO₄, all to one side, with angles of 86, 90 and 159°]", "Cu2": "5 O (2 at 1.93, 2 at 2.03 and 1 at 2.19 Å) [CuO₅ square pyramid]", "Se": "4 O (2 at 1.61 and 2 at 1.70 Å) [SeO₄ tetrahedron, angles 104 to 118°]", "O1": "4 Cu at 1.93 Å", "O2": "1 Se at 1.70 Å and 2 Cu at 2.03 Å", "O3": "1 Se at 1.61 Å and 1 Cu at 2.19 Å (Se–O–Cu 149°)"}, "shortest_distances_of_other_pairs_Å": {"Cu–Cu": 2.72}, "lowest_mixture_of_other_formulas": [{"formula": "CuSeO4", "space_group": "Pnma", "share_of_atoms": 0.6, "formation_energy_eV_per_atom": -0.8, "structure_is_from": "the Materials Project"}, {"formula": "CuO", "space_group": "C2/c", "share_of_atoms": 0.4, "formation_energy_eV_per_atom": -0.813, "structure_is_from": "the Materials Project"}], "energy_above_that_mixture_meV_per_atom": 62}, "structure": {"cell": {"a": 7.784, "b": 12.485, "c": 5.257}, "sites": [["Cu", "4c", 0, 0.0279, 0.25], ["Cu", "8g", 0.1913, 0.4227, 0.25], ["Se", "4c", 0, 0.7006, 0.25], ["O", "8e", 0.1756, 0, 0], ["O", "8f", 0, 0.383, 0.0044], ["O", "8g", 0.1771, 0.7675, 0.25]], "relaxed_in": "r²SCAN+U (U = 3 eV on Cu)", "before_relaxation": {"source": "a calculated one from the Alexandria database", "space_group": "Cmc2_1", "cell": {"a": 8.296, "b": 10.597, "c": 5.594}, "sites": [["Cu", "4a", 0, 0.0122, 0], ["Cu", "8b", 0.1947, 0.3745, 0.1442], ["Se", "4a", 0, 0.3341, 0.6746], ["O", "4a", 0, 0.287, 0.9725], ["O", "4a", 0, 0.4951, 0.6689], ["O", "8b", 0.1486, 0.0082, 0.7485], ["O", "8b", 0.1654, 0.2776, 0.5356]]}}, "notes_on_the_results": {"notes": ["The crystal's relaxation moved far from the starting structure.", "The crystal's relaxation began in space group Cmc2_1 with 20 atoms in the primitive cell, and ended within 0.03 Å of the higher symmetry of space group Cmcm.", "Through its 4 O, Cu1 shares edges with 4 Cu, and corners with 4 Cu (Cu–O–Cu 139°). Through its 5 O, Cu2 shares edges with 2 Cu, and corners with 4 Cu (Cu–O–Cu 115 to 139°) and 3 Se. Through its 4 O, Se shares corners with 6 Cu.", "Occupations of the d shells' natural orbitals, out of 1 for each spin, with U = 3 eV on Cu: Cu1, majority 1.00, 0.99 × 2, 0.98 × 2 and minority 1.00 × 2, 0.99, 0.98, 0.39; Cu2, majority 1.00, 0.99 × 4 and minority 1.00 × 2, 0.99 × 2, 0.35.", "The electrons with a U may settle in several states, and this is the lowest that a search found in this cell."]}, "run_times": {"relaxation_and_ground_state": ["The learned potential PET-MAD, first guess at the structure, which DFT may not use (20 atoms): 9 s on 4 vCPUs (Intel Xeon).", "r²SCAN+U single point, 7 runs (20 atoms): from 20 s (72 k-points, light settings) to 47 s (90 k-points, spin-polarised, light settings) on 4 vCPUs (AMD EPYC), summing to 4.0 min.", "r²SCAN+U single point, 32 runs (spin-polarised): from 13 s (40 atoms, 12 k-points, light settings) to 47 s (40 atoms, 48 k-points, light settings) on 16 vCPUs (AMD EPYC), summing to 13 min.", "r²SCAN+U search for the lowest filling of the orbitals, 2 runs (spin-polarised, light settings): 61 s (40 atoms, 6 k-points) and 75 s (20 atoms, 3×3×3 k-mesh) on 4 vCPUs (AMD EPYC).", "r²SCAN+U relaxation, 6 runs (spin-polarised): from 32 s (20 atoms, 72 k-points, 6 steps) to 1.8 min (40 atoms, 126 k-points, 2 steps) on 16 vCPUs (AMD EPYC), summing to 6.5 min.", "r²SCAN+U single point with band energies, 3 runs (40 atoms, 126 k-points, spin-polarised): from 94 s (bands at 37 k-points) to 2.2 min (bands at 56 k-points) on 16 vCPUs (AMD EPYC), summing to 5.9 min.", "Together these used 7.2 vCPU-hours."]}}